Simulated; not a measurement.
{"formula": "RbSrSiO3(OH)", "space_group": "P2_1", "property": "effective masses", "method": {"name": "r²SCAN without spin–orbit coupling or phonons, as the bare bands' conductivity masses, averaged over each edge's carriers at 300 K", "program": "The DFT code and BoltzTraP2 26.3.1", "known_error": "We have no test on bands as narrow as its holes', whose masses depend strongly on the functional, and whose real carriers often hop as small polarons, while in our tests the electrons' masses of 12 semiconductors were 8% off HSE06's."}, "notes": ["A carrier's mass is the harmonic mean over directions.", "The distance to the next band is the least at one k-point, among the states within 0.1 eV of the edge.", "Values are capped at 50 mₑ. A heavier mass is only rough, and the interpolation's noise can make it far too light.", "Coordinates of k are in the reciprocal axes of the conventional cell.", "The remaining notes are on the crystal's structure and ground state.", "The gap in r²SCAN is typically 20 to 30% too narrow, by our tests."], "structure": {"cell": {"a": 5.785, "b": 7.822, "c": 5.822, "beta": 118.87}, "sites": [["Rb", "2a", 0.1416, 0, 0.2829], ["Sr", "2a", 0.4886, 0.2559, 0.9931], ["H", "2a", 0.0081, 0.2758, 0.4576], ["Si", "2a", 0.1865, 0.5154, 0.3746], ["O", "2a", 0.0095, 0.8374, 0.7016], ["O", "2a", 0.0264, 0.1709, 0.7141], ["O", "2a", 0.3515, 0.508, 0.2155], ["O", "2a", 0.373, 0.5105, 0.6912]], "relaxed_in": "r²SCAN", "starting_structure": "a calculated one from the Materials Project"}, "values": {"electron_mass_mₑ": 0.48, "electron_masses_by_direction_mₑ": {"at 15° from c": 0.45, "along b": 0.46, "at 15° from the normal to the bc plane": 0.52}, "electron_density_of_states_mass_mₑ": 0.47, "effective_density_of_conduction_states_at_300_K_per_cm3": 8.1e+18, "conduction_bottom_at": "Γ", "distance_to_the_next_conduction_band_eV": 1.32, "hole_mass_mₑ": 3.1, "hole_masses_by_direction_mₑ": {"at 2° from c": 1.6, "at 2° from the normal to the bc plane": 3.0, "along b": "over 50"}, "hole_density_of_states_mass_mₑ": 7.2, "effective_density_of_valence_states_at_300_K_per_cm3": 4.8e+20, "valence_top_at": "zone-boundary point k = (0, 0.5, 0)", "distance_to_the_next_valence_band_eV": 0.0}, "ground_state": {"method": "r²SCAN", "program": "dft", "energy_above_hull_meV_per_atom": 24, "magnetic_order": "none"}, "notes_on_the_results": {"notes": ["The valence band comes within 0.02 eV of its top at Γ too.", "Holes, whose edge lies at the zone-boundary point k = (0, 0.5, 0): 1.62 mₑ at 2° from c, 2.95 at 2° from the normal to the bc plane and 110 along b, with a harmonic mean of 3.11. Their band comes within 0.02 eV of that edge at Γ, where the gap counts as direct. Their density-of-states mass, with all bands and valleys, is 7.19 mₑ. Two bands meet at the edge, to within 5 meV."]}, "run_times": {"this_property": ["r²SCAN single point with band energies, 5 runs (16 atoms, 48 k-points): from 6 s (bands at 178 k-points) to 48 s (bands at 320 k-points) on 16 vCPUs, summing to 1.7 min.", "r²SCAN single point with band energies, 2 runs (16 atoms, 48 k-points): 12 s (bands at 1 k-point) and 28 s (bands at 5 k-points) on 4 vCPUs (Intel Xeon).", "BoltzTraP2, band interpolation and Boltzmann transport (16 atoms, 6 bands, 478 irreducible k-points): 22 s on 4 vCPUs (Intel Xeon).", "Together these used 32 vCPU-minutes."]}}